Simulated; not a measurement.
{"material": "amorphous SiO₂/largely crystalline HfO₂ with an oxide layer of 75% Sn and 25% Ag", "family": "dipole layers between amorphous silica and largely crystalline hafnia", "design": {"dopant": "Sn", "codopant": "Ag", "share": 25}, "added_cations_1e14_per_cm2": {"Ag": 1.81, "Sn": 5.44}, "method": "Learned potentials made this structure. NEP89 quenched the two films, and PET-MAD relaxed them, and then, with every mass set to 25 u, melted the middle of the stack at 5000 K, held it at 3200 K for 4.5 ps, cooled it to 1400 K in 9 ps and then to 100 K, and relaxed it. r²SCAN at 500 eV (PAW, Γ point, dipole correction) then relaxed it for up to 12 steps, towards 0.12 eV/Å. Atoms tagged 0 stayed where the potentials put them, and those tagged 2 moved as one body. The undoped stacks' and crystalline oxides' values were calculated beforehand in the DFT code, with the same PAW files. A threshold shift is the vacuum step of a blank, which is the same stack with a layer of HfO₂, less this stack's.", "check_against_measurements": "This method missed its check: for six elements, differences between mean shifts were 0.32 V off, where 0.25 was allowed and predicting no change gives 0.44. That supports a large change's direction, and not its size. The other quantities are unchecked. No measured shift was compared for Ag. No measured shift was compared for Sn.", "limits": "There is no silicon channel, gate metal or fixed charge, and the layer was put at the interface by hand. The potentials have no explicit long-range electrostatics. PET-MAD's energies favour large dipoles more than r²SCAN's do, so it probably exaggerates differences between layers. The slab's free faces can set its gap. The melt's height is fixed by an assumed volume for each oxide, which the added thickness mostly repeats.", "note": "This is one small glass. Its step scatters from glass to glass by 0.6 to 1.2 V, depending on the layer, so only the mean of many is a prediction. A state's shares are as the DFT code divides it among the atoms, and another division would give other shares.", "zero_of_the_shifts": "The blank only adds HfO₂ to HfO₂, which should shift nothing, yet its vacuum step lies 0.26 ± 0.05 V from that of the stack with no layer, for an unknown cause. So the zero of these shifts is unsure by about that much, and those from the blank were mostly more negative than the measured ones. This layer's mean shift is negative from the blank and positive from the stack with no layer, so the calculation doesn't show which way it moves a threshold.", "threshold_shift_of_all_cells_V": {"mean": -0.268, "standard_error": 0.071, "cells": 116, "mean_from_the_stack_with_no_layer": 0.018}, "r2SCAN": {"vacuum_step_hafnia_less_silica_eV": -2.121, "slab_gap_eV": 2.408, "highest_filled_state_shares": {"O": 0.37, "Si": 0.01, "Hf": 0.0, "Ag": 0.6, "Sn": 0.01}, "lowest_empty_state_shares": {"O": 0.57, "Si": 0.03, "Hf": 0.04, "Ag": 0.04, "Sn": 0.32}, "threshold_shift_V": 0.533, "largest_force_left_eV_per_angstrom": 0.115, "dopants": {"Ag": {"effective_coordination_number": 3.52, "oxygen_bond_angstrom": 2.389, "share_of_its_oxygens_on_Si": 0.57, "share_of_its_oxygens_on_Hf": 0.43}, "Sn": {"effective_coordination_number": 4.72, "oxygen_bond_angstrom": 2.021, "share_of_its_oxygens_on_Si": 0.62, "share_of_its_oxygens_on_Hf": 0.46}}, "Si_O_Si_bridges": 37, "oxygens_on_one_Si": 22, "O_O_bonds": 0}, "structure_from_the_learned_potentials": {"cell_angstrom": [10.5, 10.5, 29.0], "elements": "O Si O O Si O O O O O O O Si Si O O Si Si O O Si O O O O O O Si Si O Si Si O Si Si Si O Si O O O Si Si O O O O O Si Si O O Si Si O O O O O O Si O O O O Si O O O O Si O O O O Hf O O Hf O O O O O O O Hf O O O O O O Hf O O O O Hf O O O Hf Hf O O Hf Hf O O O O O O O O Hf O Hf O Hf Hf O Hf O Hf O Hf O Hf Hf O Hf O O Hf O Hf Hf O O Hf O Hf Ag O O Sn Sn Sn Sn O O Sn O O O O Ag O O O O Sn O", "tags": "111010100010011100000100100111111011000101011111000100100001010010110010122222112211112221212122112212111122211111121222122221212111212122211211111111111111111111111", "positions_angstrom": [[2.082, 5.493, 9.844], [1.971, 6.544, 11.08], [0.345, 1.257, 10.167], [10.174, 3.996, 5.218], [2.828, 2.849, 16.554], [6.128, 1.006, 5.695], [5.418, 1.458, 10.069], [4.032, 7.667, 8.319], [0.287, 7.834, 7.533], [8.171, 8.088, 7.883], [6.621, 2.908, 14.491], [9.475, 1.37, 5.609], [5.433, 10.312, 6.59], [3.056, 4.257, 9.475], [9.591, 9.064, 9.872], [7.201, 9.484, 10.841], [9.619, 8.668, 8.283], [2.504, 10.096, 6.851], [2.319, 4.42, 5.596], [2.261, 8.677, 6.049], [0.765, 8.012, 5.989], [6.969, 7.013, 10.004], [1.303, 0.606, 6.478], [10.314, 9.224, 5.378], [8.324, 7.568, 12.293], [5.412, 8.695, 6.272], [7.575, 3.194, 5.519], [10.07, 4.921, 14.849], [10.183, 0.296, 14.907], [4.241, 4.249, 10.621], [4.448, 0.573, 11.107], [8.582, 10.263, 10.503], [10.202, 3.911, 9.752], [4.936, 7.294, 7.015], [4.098, 4.702, 12.192], [0.778, 2.804, 10.277], [6.409, 2.52, 7.822], [6.594, 1.3, 8.883], [6.242, 6.45, 7.462], [2.181, 2.912, 9.502], [8.523, 5.543, 8.441], [7.073, 7.949, 11.364], [10.264, 0.127, 6.262], [8.038, 1.027, 9.579], [1.092, 3.103, 11.847], [2.876, 0.853, 11.499], [3.072, 5.981, 12.186], [5.202, 0.828, 12.577], [9.132, 2.937, 5.926], [0.816, 5.0, 5.85], [6.099, 10.469, 8.073], [5.752, 7.941, 12.332], [6.217, 2.586, 6.197], [9.75, 4.507, 8.315], [9.297, 0.202, 11.889], [9.269, 3.171, 7.53], [0.504, 5.069, 7.448], [4.152, 6.164, 6.138], [0.719, 6.55, 5.285], [4.392, 9.6, 10.339], [3.755, 4.588, 6.369], [3.556, 3.449, 13.131], [2.544, 9.824, 8.443], [3.454, 4.271, 7.933], [2.394, 7.952, 10.373], [7.463, 6.754, 8.455], [5.424, 5.21, 12.981], [3.538, 4.281, 16.399], [3.888, 0.28, 6.449], [4.923, 3.544, 5.87], [3.383, 8.758, 9.382], [9.679, 10.195, 7.725], [1.128, 8.996, 12.557], [2.806, 2.416, 21.762], [0.08, 2.407, 21.957], [4.21, 7.657, 22.252], [2.838, 0.658, 23.713], [8.09, 0.659, 23.714], [0.0, 3.943, 18.251], [3.602, 2.014, 17.778], [0.074, 5.904, 21.961], [8.084, 4.158, 23.728], [3.648, 0.692, 20.115], [6.911, 4.265, 19.434], [2.938, 2.089, 15.098], [3.889, 6.564, 17.767], [9.457, 4.154, 22.253], [2.834, 4.156, 23.723], [0.4, 0.652, 23.772], [9.643, 6.414, 14.474], [2.798, 5.901, 21.765], [1.151, 7.059, 16.927], [8.047, 5.902, 21.767], [8.092, 5.822, 19.671], [8.057, 2.418, 21.767], [0.081, 9.402, 21.954], [6.526, 0.724, 19.526], [4.213, 7.677, 20.156], [1.548, 2.406, 23.345], [8.087, 7.655, 23.718], [1.252, 9.704, 18.822], [5.646, 7.662, 23.782], [2.622, 6.046, 16.098], [10.444, 0.607, 18.249], [9.94, 3.641, 13.865], [9.369, 3.997, 20.068], [4.21, 4.158, 22.252], [6.799, 2.41, 23.349], [5.327, 9.406, 21.961], [1.26, 4.891, 14.915], [9.104, 0.591, 19.985], [9.181, 7.742, 20.136], [6.745, 9.546, 17.654], [4.012, 4.143, 20.151], [9.313, 9.307, 18.075], [0.396, 7.655, 23.777], [5.502, 7.853, 17.588], [5.65, 0.658, 23.775], [9.462, 7.653, 22.25], [5.643, 4.158, 23.781], [7.862, 9.442, 19.484], [4.216, 0.66, 22.249], [2.835, 7.655, 23.72], [6.794, 5.907, 23.353], [5.331, 2.411, 21.96], [7.715, 2.446, 19.517], [5.324, 5.91, 21.966], [2.996, 9.276, 19.655], [2.805, 9.405, 21.764], [3.129, 5.942, 19.609], [0.166, 7.746, 18.492], [9.133, 2.33, 17.926], [1.547, 9.402, 23.345], [0.944, 2.086, 19.258], [8.057, 9.405, 21.765], [2.825, 2.532, 19.666], [0.393, 4.154, 23.779], [9.467, 0.654, 22.247], [6.797, 9.407, 23.347], [6.673, 2.322, 17.523], [3.547, 7.102, 14.788], [1.543, 5.902, 23.349], [6.118, 7.379, 15.715], [1.427, 3.047, 13.733], [8.095, 1.956, 12.782], [1.243, 3.03, 16.831], [8.781, 1.139, 15.092], [0.943, 0.253, 11.783], [5.294, 6.943, 13.929], [5.43, 0.675, 17.641], [10.123, 7.782, 13.042], [0.658, 1.083, 13.77], [4.238, 9.465, 18.024], [4.86, 1.912, 14.205], [9.755, 9.282, 14.486], [1.772, 4.559, 18.996], [5.255, 0.614, 15.665], [0.407, 0.361, 16.343], [7.985, 8.736, 15.678], [1.709, 7.417, 19.711], [6.861, 7.338, 18.971], [0.532, 6.505, 11.777], [9.258, 4.318, 16.216], [7.95, 2.678, 16.01], [9.665, 5.886, 18.369]]}, "structure_after_r2SCAN": {"cell_angstrom": [10.5, 10.5, 29.0], "elements": "O Si O O Si O O O O O O O Si Si O O Si Si O O Si O O O O O O Si Si O Si Si O Si Si Si O Si O O O Si Si O O O O O Si Si O O Si Si O O O O O O Si O O O O Si O O O O Si O O O O Hf O O Hf O O O O O O O Hf O O O O O O Hf O O O O Hf O O O Hf Hf O O Hf Hf O O O O O O O O Hf O Hf O Hf Hf O Hf O Hf O Hf O Hf Hf O Hf O O Hf O Hf Hf O O Hf O Hf Ag O O Sn Sn Sn Sn O O Sn O O O O Ag O O O O Sn O", "tags": "111010100010011100000100100111111011000101011111000100100001010010110010122222112211112221212122112212111122211111121222122221212111212122211211111111111111111111111", "positions_angstrom": [[2.079, 5.418, 9.824], [2.012, 6.486, 11.035], [0.317, 1.232, 10.109], [10.174, 3.996, 5.218], [2.91, 2.694, 16.252], [6.128, 1.006, 5.695], [5.391, 1.453, 10.022], [4.032, 7.667, 8.319], [0.287, 7.834, 7.533], [8.171, 8.088, 7.883], [6.663, 2.879, 14.301], [9.475, 1.37, 5.609], [5.433, 10.312, 6.59], [3.035, 4.182, 9.439], [9.616, 9.056, 9.872], [7.202, 9.475, 10.759], [9.619, 8.668, 8.283], [2.504, 10.096, 6.851], [2.319, 4.42, 5.596], [2.261, 8.677, 6.049], [0.765, 8.012, 5.989], [6.934, 6.988, 9.978], [1.303, 0.606, 6.478], [10.314, 9.224, 5.378], [8.306, 7.537, 12.213], [5.412, 8.695, 6.272], [7.575, 3.194, 5.519], [10.073, 4.818, 14.612], [10.214, 0.194, 14.682], [4.251, 4.144, 10.533], [4.445, 0.523, 11.022], [8.585, 10.259, 10.47], [10.192, 3.897, 9.748], [4.936, 7.294, 7.015], [4.16, 4.633, 12.081], [0.775, 2.773, 10.199], [6.409, 2.52, 7.822], [6.594, 1.3, 8.883], [6.242, 6.45, 7.462], [2.152, 2.841, 9.378], [8.523, 5.543, 8.441], [7.063, 7.954, 11.292], [10.264, 0.127, 6.262], [8.037, 1.044, 9.584], [1.19, 3.098, 11.734], [2.874, 0.805, 11.423], [3.16, 5.934, 12.098], [5.23, 0.716, 12.46], [9.132, 2.937, 5.926], [0.816, 5.0, 5.85], [6.099, 10.469, 8.073], [5.743, 7.97, 12.25], [6.217, 2.586, 6.197], [9.75, 4.507, 8.315], [9.305, 0.172, 11.851], [9.269, 3.171, 7.53], [0.504, 5.069, 7.448], [4.152, 6.164, 6.138], [0.719, 6.55, 5.285], [4.409, 9.55, 10.289], [3.755, 4.588, 6.369], [3.633, 3.403, 13.041], [2.544, 9.824, 8.443], [3.454, 4.271, 7.933], [2.393, 7.901, 10.329], [7.463, 6.754, 8.455], [5.533, 5.142, 12.789], [3.616, 4.118, 16.026], [3.888, 0.28, 6.449], [4.923, 3.544, 5.87], [3.369, 8.735, 9.355], [9.679, 10.195, 7.725], [1.13, 8.911, 12.422], [2.898, 2.23, 21.419], [0.172, 2.222, 21.614], [4.302, 7.471, 21.909], [2.93, 0.473, 23.37], [8.182, 0.474, 23.371], [0.078, 3.774, 17.911], [3.687, 1.88, 17.477], [0.166, 5.718, 21.618], [8.176, 3.972, 23.385], [3.739, 0.514, 19.775], [7.013, 4.094, 19.123], [3.02, 1.856, 14.849], [3.948, 6.367, 17.459], [9.549, 3.968, 21.91], [2.926, 3.97, 23.38], [0.491, 0.467, 23.429], [9.603, 6.305, 14.295], [2.889, 5.716, 21.422], [1.237, 6.949, 16.613], [8.139, 5.716, 21.424], [8.198, 5.646, 19.334], [8.148, 2.232, 21.424], [0.172, 9.216, 21.61], [6.614, 0.546, 19.246], [4.311, 7.502, 19.802], [1.639, 2.221, 23.002], [8.178, 7.469, 23.375], [1.32, 9.531, 18.514], [5.737, 7.476, 23.439], [2.688, 5.914, 15.8], [10.511, 0.437, 17.974], [9.954, 3.517, 13.661], [9.465, 3.82, 19.739], [4.302, 3.972, 21.909], [6.89, 2.224, 23.006], [5.418, 9.221, 21.618], [1.26, 4.828, 14.66], [9.189, 0.418, 19.684], [9.28, 7.566, 19.813], [6.786, 9.361, 17.401], [4.095, 3.966, 19.821], [9.374, 9.143, 17.76], [0.487, 7.47, 23.434], [5.552, 7.661, 17.353], [5.742, 0.472, 23.432], [9.554, 7.467, 21.906], [5.735, 3.972, 23.438], [7.942, 9.247, 19.172], [4.308, 0.474, 21.906], [2.926, 7.469, 23.377], [6.886, 5.722, 23.01], [5.423, 2.225, 21.616], [7.8, 2.272, 19.21], [5.415, 5.724, 21.623], [3.066, 9.099, 19.317], [2.896, 9.22, 21.421], [3.197, 5.756, 19.28], [0.25, 7.599, 18.17], [9.205, 2.156, 17.615], [1.638, 9.217, 23.002], [1.026, 1.944, 18.916], [8.148, 9.22, 21.422], [2.905, 2.366, 19.339], [0.484, 3.968, 23.436], [9.559, 0.469, 21.904], [6.888, 9.221, 23.004], [6.746, 2.154, 17.272], [3.605, 7.068, 14.587], [1.634, 5.716, 23.006], [6.196, 7.163, 15.527], [1.493, 2.943, 13.596], [8.202, 2.103, 12.541], [1.316, 2.897, 16.458], [8.798, 0.998, 14.862], [0.959, 0.158, 11.644], [5.347, 6.847, 13.753], [5.506, 0.504, 17.375], [10.123, 7.701, 12.903], [0.695, 1.0, 13.582], [4.281, 9.297, 17.689], [4.942, 1.83, 14.03], [9.804, 9.164, 14.33], [1.875, 4.383, 18.622], [5.398, 0.478, 15.416], [0.484, 0.26, 16.088], [7.956, 8.663, 15.385], [1.796, 7.246, 19.387], [6.957, 7.156, 18.693], [0.581, 6.404, 11.746], [9.297, 4.187, 15.993], [8.005, 2.552, 15.754], [9.785, 5.724, 18.065]]}, "run_times": ["melt and quench of 2 cells with the learned potential PET-MAD, 64 runs (165 atoms): 2,189 to 5,012 s each on 4 vCPUs (AMD EPYC, Intel Xeon).", "r²SCAN relaxation, 127 runs (165 atoms): 136 to 1,533 s each on 16 vCPUs (AMD EPYC, Intel Xeon).", "HSE06 single point, 4 runs (165 atoms): 758 to 1,166 s each on 16 vCPUs (Intel Xeon)."]}